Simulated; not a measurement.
{"formula": "Tl3Cu3Ta2S8", "space_group": "C2", "property": "relaxed structure and formation energy", "method": {"name": "r²SCAN+rVV10", "program": "our DFT code"}, "notes": ["The values with spin–orbit coupling rest on a further run, with no atom moved. All the others leave it out. In our tests on six compounds, our DFT code and VASP differed by 0.01 eV per atom on average in the coupling's effect on the formation energy.", "The hull is built from a list of measured and predicted phases of these elements, in the same method. Most of those were relaxed by a learned potential and then loosely by DFT, which in a few left the potential's cell as it was.", "In our tests the cohesive energies of 22 transition metals missed by 0.4 eV per atom on average, and a compound carries its elements' errors in proportion.", "Without spin–orbit coupling, which lowers free atoms of Tl, Pb, Bi and Po, the cohesive energy is too high.", "A label such as Tl1 counts that element's sites, in the structure's order.", "A crystal with this formula and space group has been made, but this one began from another, predicted structure, and needn't have the same arrangement of atoms.", "The formation energy is relative to hcp Tl, fcc Cu, bcc Ta and orthorhombic S₈.", "Our list of phases has no other structure of this formula, so none was compared.", "r²SCAN+rVV10 puts Cu's and Ag's filled d levels too high, so such a compound's gap is typically 0.6 to 1.1 eV too narrow, and can close.", "With spin–orbit coupling a gap in r²SCAN+rVV10 is usually too narrow, so it needn't be nearer the real one than the gap without."], "caution": "Some of these results are doubtful; see the notes after them.", "structure": {"cell": {"a": 19.234, "b": 5.514, "c": 7.237, "beta": 96.32}, "sites": [["Tl", "2a", 0, 0, 0], ["Tl", "4c", 0.1785, 0.5091, 0.2071], ["Cu", "2b", 0, 0.747, 0.5], ["Cu", "4c", 0.1263, 0.2452, 0.6808], ["Ta", "4c", 0.1317, 0.745, 0.6911], ["S", "4c", 0.0383, 0.5094, 0.7564], ["S", "4c", 0.0945, -0.0202, 0.436], ["S", "4c", 0.1663, 0.0016, 0.9319], ["S", "4c", 0.2191, 0.4918, 0.6293]], "relaxed_in": "r²SCAN+rVV10", "before_relaxation": {"source": "a calculated one from the Alexandria database", "space_group": "C2", "cell": {"a": 20.329, "b": 5.595, "c": 7.644, "beta": 95.18}, "sites": [["Tl", "2a", 0, 0, 0], ["Tl", "4c", 0.196, 0.6194, 0.2212], ["Cu", "2b", 0, 0.7812, 0.5], ["Cu", "4c", 0.1208, 0.2796, 0.672], ["Ta", "4c", 0.1254, 0.7797, 0.6841], ["S", "4c", 0.0363, 0.5458, 0.7441], ["S", "4c", 0.0924, 0.0102, 0.4407], ["S", "4c", 0.1549, 0.0368, 0.9135], ["S", "4c", 0.2096, 0.5298, 0.622]]}}, "values": {"formation_energy_eV_per_atom": -0.758, "energy_above_hull_meV_per_atom": 0, "cohesive_energy_eV_per_atom": 4.55, "band_gap_eV": 1.95, "gap_is_direct": false, "least_direct_gap_eV": 2.23, "density_g_per_cm3": 6.19, "volume_Å3_per_atom": 23.84, "magnetic_order": "none", "formation_energy_with_spin_orbit_eV_per_atom": -0.725, "band_gap_with_spin_orbit_eV": 1.73, "least_direct_gap_with_spin_orbit_eV": 2.01, "dimensions_of_bonding": 3, "is_polar": true, "nearest_neighbours_Å": {"Ta–S": 2.27, "Cu–S": 2.31, "Tl–S": 3.07}, "neighbours": {"Tl1": "8 S at 3.29 to 3.47 Å [TlS₈ cube]", "Tl2": "7 S at 3.07 to 3.59 Å [1 more S at 3.80 Å]", "Cu1 and Cu2": "4 S at 2.31 to 2.34 Å and 2 Ta at 2.75 to 2.76 Å [CuS₄ tetrahedron, angles 105 to 116°]", "Ta": "4 S at 2.27 to 2.31 Å and 3 Cu (1 at 2.75 and 2 at 2.76 Å) [TaS₄ tetrahedron]", "S1 and S2": "1 Ta at 2.30 to 2.31 Å, 2 Cu at 2.31 to 2.34 Å and 2 Tl at 3.36 to 3.56 Å", "S3": "1 Ta at 2.29 Å, 1 Cu at 2.32 Å (Ta–S–Cu 74°) and 4 Tl at 3.25 to 3.43 Å", "S4": "1 Ta at 2.27 Å, 1 Cu at 2.31 Å (Ta–S–Cu 74°) and 3 Tl (1 at 3.07, 1 at 3.44 and 1 at 3.59 Å)"}, "shortest_distances_of_other_pairs_Å": {"Tl–Cu": 3.78, "Cu–Cu": 3.8, "Tl–Ta": 3.83}, "lowest_mixture_of_other_formulas": [{"formula": "TlCu2TaS4", "space_group": "Ama2", "share_of_atoms": 0.75, "formation_energy_eV_per_atom": -0.738, "structure_is_from": "the Materials Project"}, {"formula": "Tl3TaS4", "space_group": "I-43m", "share_of_atoms": 0.25, "formation_energy_eV_per_atom": -0.79, "structure_is_from": "the Materials Project"}], "energy_above_that_mixture_meV_per_atom": -7}, "notes_on_the_results": {"notes": ["DFT reaches this structure both by itself and after a learned potential has taken the relaxation's first steps. No distortion of lower symmetry was looked for, except any that an order of spins or orbitals brings, so the crystal may be unstable against one.", "The crystal's relaxation moved far from the starting structure.", "Through its 8 S, Tl1 shares edges with 4 Tl, 4 Cu and 2 Ta, and corners with 4 Tl, 6 Cu and 4 Ta. Through its 7 S, Tl2 shares edges with 7 Tl, 1 Cu and 2 Ta, and corners with 2 Tl, 6 Cu and 3 Ta. Through its 4 S, Cu1 shares edges with 2 Tl and 2 Ta, and corners with 4 Tl and 4 Cu (Cu–S–Cu 110°). Through its 4 S, Cu2 shares edges with 2 Tl and 2 Ta, and corners with 7 Tl and 2 Cu (Cu–S–Cu 110°). Through its 4 S, Ta shares edges with 3 Tl and 3 Cu, and corners with 5 Tl.", "No moments survive from a start with parallel spins.", "The band gap is indirect, from the zone-boundary point k = (0.5, 0.5, 0) to Γ. The least direct gap lies at Γ. Here k is in the reciprocal axes of the conventional cell."], "on_the_method": {"known_error": "On compounds with a large volume per atom in our tests, it missed measured formation enthalpies by 0.06 eV per atom and volumes by 1.7% on average. Its competing phases and elements may have used any of our builds. Put on one zero, their energies agreed within 0.13 meV per atom in nine of ten, but about one magnetic run in fifty ended in another state."}}, "run_times": {"relaxation_and_ground_state": ["The learned potential PET-MAD, first guess at the structure, which DFT may not use (16 atoms): 10 s on 4 vCPUs (Intel Xeon).", "Our DFT code, r²SCAN+rVV10 single point, 2 runs (16 atoms): 32 s (25 k-points) and 69 s (24 k-points, spin-polarised) on 4 vCPUs (Intel Xeon).", "Our DFT code, r²SCAN+rVV10 single point (16 atoms, 25 k-points, spin-polarised): 13 s on 16 vCPUs (Intel Xeon).", "Our DFT code, r²SCAN+rVV10 relaxation, 4 runs (16 atoms): from 9 s (25 k-points, 3 steps) to 27 s (135 k-points, 2 steps) on 16 vCPUs (Intel Xeon), summing to 67 s.", "Our DFT code, r²SCAN+rVV10 single point with band energies, 2 runs (16 atoms, 30 k-points): 13 s (bands at 27 k-points) and 21 s (bands at 79 k-points) on 16 vCPUs.", "Our DFT code, r²SCAN+rVV10+SOC single point with band energies, 2 runs (16 atoms, 25 k-points): 23 s (with a search for the band edges over many further k-points) and 29 s (bands at 10 k-points) on 16 vCPUs (Intel Xeon).", "Together these used 52 vCPU-minutes."]}}